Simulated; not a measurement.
{"formula": "Sr4SbAsI2", "space_group": "P2/m", "property": "effective masses", "method": {"name": "r²SCAN+rVV10 without spin–orbit coupling or phonons, as the bare bands' conductivity masses, averaged over each edge's carriers at 300 K", "program": "The DFT code and BoltzTraP2 26.3.1", "known_error": "In our tests against HSE06 with spin–orbit coupling, r²SCAN's mean masses were 8% off for the electrons of 12 semiconductors and 13% off for the holes of nine, which were mostly too light."}, "notes": ["A carrier's mass is the harmonic mean over directions.", "The distance to the next band is the least at one k-point, among the states within 0.1 eV of the edge.", "Spin–orbit coupling on its heavy atoms can change the masses markedly.", "The remaining notes are on the crystal's structure and ground state.", "The gap in r²SCAN+rVV10 is typically 20 to 30% too narrow, by our tests."], "structure": {"cell": {"a": 8.167, "b": 4.705, "c": 8.244, "beta": 109.28}, "sites": [["Sr", "2m", 0.2744, 0, 0.796], ["Sr", "2n", 0.2466, 0.5, 0.208], ["Sb", "1a", 0, 0, 0], ["As", "1e", 0.5, 0.5, 0], ["I", "1f", 0, 0.5, 0.5], ["I", "1g", 0.5, 0, 0.5]], "relaxed_in": "r²SCAN+rVV10", "starting_structure": "a calculated one from the Alexandria database"}, "values": {"electron_mass_mₑ": 0.42, "electron_masses_by_direction_mₑ": {"along b": 0.39, "at 3° from [101]": 0.41, "at 2° from [10−1]": 0.46}, "electron_density_of_states_mass_mₑ": 0.84, "effective_density_of_conduction_states_at_300_K_per_cm3": 1.9e+19, "conduction_bottom_at": "Γ", "distance_to_the_next_conduction_band_eV": 0.01, "hole_mass_mₑ": 1.1, "hole_masses_by_direction_mₑ": {"along b": 0.41, "at 10° from [101]": 3.8, "at 11° from [10−1]": 14}, "hole_density_of_states_mass_mₑ": 1.9, "effective_density_of_valence_states_at_300_K_per_cm3": 6.5e+19, "valence_top_at": "Γ", "distance_to_the_next_valence_band_eV": 0.09}, "ground_state": {"method": "r²SCAN+rVV10", "program": "dft", "energy_above_hull_meV_per_atom": 13, "magnetic_order": "none"}, "run_times": {"this_property": ["r²SCAN+rVV10 single point with band energies (8 atoms, 32 k-points, bands at 52 k-points): 25 s on 4 vCPUs (Intel Xeon).", "r²SCAN+rVV10 single point with band energies, 5 runs (8 atoms, 32 k-points): from 7 s (bands at 286 k-points) to 20 s (bands at 320 k-points) on 16 vCPUs, summing to 63 s.", "BoltzTraP2, band interpolation and Boltzmann transport (8 atoms, 6 bands, 824 irreducible k-points): 21 s on 4 vCPUs (AMD EPYC).", "Together these used 20 vCPU-minutes."]}}